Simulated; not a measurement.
{"formula": "FeRu6Ga5", "space_group": "Cmmm", "property": "electric field gradients and quadrupole couplings", "method": {"name": "r²SCAN", "program": "dft", "known_error": "In our tests on 74 crystals, none a known magnet or with a U, 83 quadrupole couplings lay typically 10% from the measured ones, but small ones can be far off, and in four salts with nearly degenerate d orbitals Fe's Mössbauer splittings were mostly 1.6 to 3 times too large."}, "notes": ["The gradients are for atoms at rest. Vzz is the tensor's principal value of largest size. A coupling is the size of eQVzz/h, for the isotope's tabulated quadrupole moment Q (Stone, IAEA, INDC(NDS)-0833, 2021). A site's number counts its element's sites in the structure's order.", "The gradients are those of the magnetic state, whose order, uneven filling of the orbitals or slight distortion can give a site a gradient or an asymmetry that the structure's symmetry forbids. Where it makes a site's atoms differ, the largest is given. An NQR line leaves out the hyperfine field of that order, which would split it.", "The remaining notes are on the crystal's structure and ground state.", "r²SCAN puts the magnetic metals Cr, Fe and Co too low in energy beside many of their compounds, so one that has been made can seem unstable, most of all where that element is among its competing phases.", "r²SCAN can give a metal moments that are too large, or that the real one lacks, and can choose the wrong order."], "caution": "Some of these results are doubtful; see the notes after them.", "values": {"sites": {"Fe": {"Vzz_1e21_V_per_m2": null}, "Ru1": {"Vzz_1e21_V_per_m2": -1.99, "asymmetry": 0.42, "isotope": "101Ru", "quadrupole_coupling_size_MHz": 22.1, "highest_NQR_line_MHz": 6.42}, "Ru2": {"Vzz_1e21_V_per_m2": 1.47, "asymmetry": 0.62, "isotope": "101Ru", "quadrupole_coupling_size_MHz": 16.3, "highest_NQR_line_MHz": 4.6}, "Ga1": {"Vzz_1e21_V_per_m2": -1.64, "asymmetry": 0.15, "Vzz_axis": "along c", "isotope": "69Ga", "quadrupole_coupling_size_MHz": 6.78, "highest_NQR_line_MHz": 3.41}, "Ga2": {"Vzz_1e21_V_per_m2": 0.88, "asymmetry": 0.45, "Vzz_axis": "along c", "isotope": "69Ga", "quadrupole_coupling_size_MHz": 3.63, "highest_NQR_line_MHz": 1.88}, "Ga3": {"Vzz_1e21_V_per_m2": 0.11, "asymmetry": 0.02, "Vzz_axis": "along b", "isotope": "69Ga", "quadrupole_coupling_size_MHz": 0.455, "highest_NQR_line_MHz": 0.228}}}, "structure": {"cell": {"a": 4.23, "b": 12.691, "c": 5.977}, "sites": [["Fe", "2a", 0, 0, 0], ["Ru", "4l", 0, 0.5, 0.2503], ["Ru", "8n", 0, 0.1662, 0.2499], ["Ga", "2d", 0, 0, 0.5], ["Ga", "4i", 0, 0.3355, 0], ["Ga", "4j", 0, 0.3337, 0.5]], "relaxed_in": "r²SCAN", "starting_structure": "a calculated one from the Alexandria database"}, "ground_state": {"method": "r²SCAN", "program": "dft", "energy_above_hull_meV_per_atom": 1, "magnetic_order": "antiferromagnetic"}, "notes_on_the_results": {"notes": ["In 10²¹ V/m², Vzz comes out as +0.21 (asymmetry 0.18) at Fe. That isn't given as a value, since it changes much with the k-points.", "At Ga3, a coarser mesh of k-points changes the gradient by 9%.", "By Löwdin's projections, Ga1's p orbital along the axis of Vzz holds 0.84 electrons, and the two across it 0.72 each on average; Ga2's p orbital along the axis of Vzz holds 0.72 electrons, and the two across it 0.77 each on average; Ga3's p orbital along the axis of Vzz holds 0.73 electrons, and the two across it 0.73 each on average. These counts move charge from anions to cations, so they compare only between sites with like neighbours, and to about 0.03 electron. In our tests an imbalance of under 0.2 electron followed the gradient poorly.", "At Ru1 and Ru2, a coarser mesh of k-points may change the gradient by up to a quarter, or by 0.04 × 10²¹ V/m² where it is small."]}, "run_times": {"this_property": ["r²SCAN single point with electric field gradients, 2 runs (24 atoms, spin-polarised): 54 s (288 k-points) and 69 s (576 k-points) on 16 vCPUs (AMD EPYC).", "r²SCAN single point (24 atoms, 288 k-points, spin-polarised): 71 s on 16 vCPUs (AMD EPYC).", "Together these used 52 vCPU-minutes."]}}